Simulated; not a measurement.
{"formula": "ScNiZn4", "space_group": "C2/m", "property": "orbital make-up of the electronic states", "method": {"name": "r²SCAN, with Löwdin's projections of the states", "program": "our DFT code", "known_error": "In our tests on 61 crystals, our DFT code and VASP agreed within 0.05 eV on a centre and 1 point on a share nine times in ten, but another choice of orbitals often changes a share by 10 to 60% of itself, and typically moves a centre by 0.1 eV, or by 0.3 for an early metal's d and 0.7 for a metal's p."}, "notes": ["Our DFT code projects the states on free atoms' orbitals, made orthogonal by Löwdin's method, and our own script averages over energy, so counts and shares are approximate.", "A shell's centre is the mean energy of the middle 80% of its filled states, over all its element's atoms, and its marks are the means around their 10% and 90% points. Its count includes its share of the bonds, so a formally empty shell has one too.", "In our tests against measurement (in arXiv:1505.05245 and arXiv:2007.11150), r²SCAN put the d states of Zn and Cd 1.6 to 3.2 eV too high.", "Energies are from the Fermi level, and states are counted down to −12 eV, or −17 for Sc 3d and Zn 3d. A shell may have gaps between its marks, so its centre is a mean and needn't be a level. Weight in a distant band can pull a mark far out, and the centre too.", "Densities of states are of both spins, and are converged to about 5%, except beside narrow peaks and in dips. Those at the Fermi level are averaged over about 0.1 eV, so beside a steep edge they take in its tail.", "The d shell of Sc is wide enough to take in part of the neighbours' states, so its weight in the filled states and at the Fermi level can be too high."], "caution": "Some of these results are doubtful; see the notes after them.", "structure": {"cell": {"a": 11.866, "b": 5.215, "c": 6.186, "beta": 109.27}, "sites": [["Sc", "4i", 0.1859, 0, 0.3526], ["Ni", "4i", 0.4052, 0, 0.6411], ["Zn", "4g", 0, 0.2539, 0], ["Zn", "4i", 0.2868, 0, 0.9047], ["Zn", "8j", 0.0948, 0.248, 0.6911]], "relaxed_in": "r²SCAN", "starting_structure": "a calculated one from the Alexandria database"}, "values": {"filled_shells": {"Sc 3d": {"electrons_per_atom": 2.1, "centre_eV": -1.94, "lower_mark_eV": -5.4, "upper_mark_eV": -0.3}, "Ni 3d": {"electrons_per_atom": 9.0, "centre_eV": -1.98, "lower_mark_eV": -3.1, "upper_mark_eV": -1.1}, "Zn 3d": {"electrons_per_atom": 10.0, "centre_eV": -7.54, "lower_mark_eV": -8.1, "upper_mark_eV": -7.0}}, "states_at_the_fermi_level_per_eV_per_atom": 0.42, "mean_states_per_eV_per_atom_in_ranges_from_the_fermi_level": {"−1.5 to 0 eV": 0.5, "−0.3 to 0 eV": 0.43, "0 to 0.3 eV": 0.43, "0 to 1.5 eV": 0.47}, "shares_at_the_fermi_level_percent": {"Sc 3d": 32, "Ni 3d": 15, "Zn 3d": 1, "the rest": 51}, "states_at_the_fermi_level_per_eV_per_atom_of_its_element": {"Sc 3d": 0.81, "Ni 3d": 0.38, "Zn 3d": 0.008}}, "ground_state": {"method": "r²SCAN", "program": "our DFT code", "energy_above_hull_meV_per_atom": 68, "magnetic_order": "none"}, "notes_on_the_results": {"notes": ["Within 1.5 eV of the Fermi level the density of states, per eV and atom and averaged over about 0.1 eV, is highest (0.75) at the lower end of that range. Within 1.5 eV of the Fermi level it is lowest (0.37) at +1.45 eV.", "The rest of the states lies in shells that aren't named, such as most elements' outer s, or in no orbital, as between the atoms. At the Fermi level it is so large that the named shells are a poor description. Most metals' empty p shells aren't projected on, so their neighbours' counts and shares take in part of that weight.", "The remaining notes are on the crystal's structure and ground state.", "The crystal lies 68 meV per atom above another structure of this formula, one from our own calculations in space group P-62m."]}, "run_times": {"this_property": ["Our DFT code, r²SCAN single point with density of states (12 atoms, 384 k-points, 2,156-point k-mesh for the density of states): 84 s on 16 vCPUs (Intel Xeon)."]}}